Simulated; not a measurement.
{"formula": "LiCu2BP2O8(OH)2", "space_group": "C2/c", "property": "phonon spectrum", "method": {"name": "harmonic phonons by finite displacements in r²SCAN", "program": "The DFT code for the forces and phonopy 4.13 for the interpolation, with our own scripts for the force constants and sums", "known_error": "In our tests of r²SCAN on magnetic insulators, mostly with a U, the highest optical frequency at Γ, without any longitudinal shift, was typically 1% from the measured one and at worst 35% (17 crystals), and the entropy, which lacks the spins' part, up to 22% too low (4)."}, "notes": ["The force constants are from frozen waves at 6 distinct wavevectors, on a superlattice that is at least 9 Å across.", "The LO–TO splitting is from Born charges and ε∞ found by perturbation theory with PBEsol+U, on the crystal as relaxed in PBEsol+U, with a U of 7 eV on Cu, so the longitudinal modes and the highest frequency are less sure than the rest.", "The optical frequencies at Γ are without the shift of the longitudinal modes.", "On a superlattice under 10 Å across the displacements may be off by 5% or more, since it has few of the long waves on which they rest.", "The sums over the modes are given whether or not the crystal survives to each temperature, and leave out anharmonicity, thermal expansion and the spins' part.", "An instability between the calculated wavevectors could be missed, as could a weak one to a uniform strain.", "The Debye temperature is that of a Debye spectrum with the same mean frequency, and can lie far from the usual one, which rests on the sound waves.", "The dispersion's lines are in the reciprocal axes of the conventional cell, and run from Γ up to the wave that doubles the primitive cell. A point with * is interpolated, which is least sure for the lowest branches, and can make a real mode imaginary. At ζ = 0 the longitudinal modes have their shift for that direction. On a superlattice under 10 Å across, a low mode with * can be off by half or more, as one was in our test of HfVGe. Only the lowest and the highest modes are listed, and … stands for the rest.", "Wavevectors q are in the reciprocal axes of the conventional cell.", "The remaining notes are on the crystal's structure and ground state.", "A real form can lie above another if it is made at high pressure or temperature. DFT can also misrank two forms, as r²SCAN puts rutile above anatase, and hcp Co above bcc.", "r²SCAN can choose the wrong magnetic order, or give one to a crystal that really has none."], "caution": "The crystal's structure or ground state is in some doubt; see the notes after the results.", "structure": {"cell": {"a": 15.19, "b": 4.764, "c": 9.623, "beta": 91.19}, "sites": [["Li", "4c", 0.25, 0.25, 0], ["Cu", "8f", 0.149, 0.2069, 0.7303], ["H", "8f", 0.0719, 0.1419, 0.0798], ["B", "4e", 0, 0.2217, 0.25], ["P", "8f", 0.1433, 0.3212, 0.4127], ["O", "8f", 0.0527, 0.4027, 0.3426], ["O", "8f", 0.0543, 0.0404, 0.1621], ["O", "8f", 0.1464, 0.4303, 0.5618], ["O", "8f", 0.156, 0.0021, 0.4066], ["O", "8f", 0.2136, 0.4866, 0.3321]], "relaxed_in": "r²SCAN", "starting_structure": "a measured one from the Crystallography Open Database"}, "values": {"has_imaginary_modes": false, "highest_frequency_cm-1": 3688, "optical_frequencies_at_gamma_cm-1": [73, 91, 93, 96, 103, 111, 128, 130, 131, 132, 149, 159, 161, 173, 176, 180, 184, 188, 197, 199, 224, 224, 233, 235, 237, 247, 247, 274, 285, 286, 305, 307, 309, 321, 323, 327, 338, 339, 350, 352, 355, 356, 369, 405, 412, 421, 428, 431, 440, 447, 452, 471, 476, 477, 501, 510, 532, 532, 536, 539, 546, 561, 582, 585, 592, 595, 599, 602, 605, 639, 641, 652, 654, 733, 739, 868, 872, 888, 891, 945, 947, 969, 975, 982, 983, 1012, 1022, 1024, 1032, 1032, 1047, 1051, 1062, 1070, 1070, 1103, 1143, 1196, 1201, 1208, 1215, 3674, 3677, 3678, 3685], "highest_longitudinal_frequency_at_gamma_cm-1": 3688, "frequencies_at_zone_boundary_cm-1": {"q = (0, 0, 1/2)": [61, 61, 66, 66, 99, 99, 107, 107, 115, 115, 118, 118, 137, 137, 144, 144, 170, 170, 188, 188, 193, 193, 217, 217, 227, 227, 236, 236, 242, 242, 267, 267, 309, 309, 320, 320, 326, 326, 331, 331, 342, 342, 350, 350, 367, 367, 413, 413, 422, 422, 442, 442, 450, 450, 474, 474, 485, 485, 521, 521, 542, 542, 546, 546, 578, 578, 594, 594, 596, 596, 604, 604, 641, 641, 654, 654, 736, 736, 870, 870, 890, 890, 946, 946, 977, 977, 991, 991, 1019, 1019, 1028, 1028, 1032, 1032, 1057, 1057, 1096, 1096, 1149, 1149, 1199, 1199, 1214, 1214, 3676, 3676, 3685, 3685], "q = (1, 0, 0)": [63, 66, 68, 72, 87, 93, 96, 98, 113, 114, 123, 129, 149, 151, 153, 156, 165, 169, 181, 197, 202, 206, 210, 213, 227, 228, 229, 235, 252, 257, 262, 278, 299, 306, 310, 321, 325, 328, 329, 333, 337, 338, 351, 353, 359, 372, 411, 412, 425, 426, 435, 442, 445, 456, 466, 474, 489, 509, 511, 516, 534, 540, 551, 555, 568, 573, 583, 586, 595, 602, 607, 627, 636, 637, 651, 653, 736, 738, 867, 875, 888, 891, 954, 965, 968, 971, 984, 996, 1018, 1018, 1023, 1026, 1039, 1056, 1063, 1064, 1076, 1109, 1121, 1138, 1201, 1206, 1209, 1211, 3674, 3678, 3678, 3684], "q = (1/2, 1/2, 1/2)": [68, 81, 88, 92, 96, 99, 104, 114, 131, 133, 142, 151, 152, 155, 157, 174, 177, 178, 183, 192, 204, 206, 210, 211, 221, 224, 229, 232, 245, 250, 258, 265, 274, 282, 293, 301, 304, 320, 331, 334, 344, 346, 354, 360, 361, 374, 386, 388, 429, 430, 445, 448, 463, 465, 483, 484, 496, 502, 520, 527, 528, 532, 539, 556, 578, 578, 584, 590, 590, 602, 605, 614, 626, 627, 656, 660, 736, 740, 864, 869, 899, 901, 941, 947, 968, 977, 983, 988, 1015, 1019, 1044, 1046, 1046, 1048, 1062, 1063, 1099, 1104, 1115, 1124, 1196, 1199, 1219, 1222, 3677, 3677, 3679, 3680], "q = (1/2, 1/2, 0)": [73, 95, 99, 102, 105, 107, 112, 121, 130, 134, 136, 138, 144, 147, 148, 167, 171, 174, 185, 198, 199, 205, 206, 208, 217, 223, 224, 236, 247, 255, 261, 263, 275, 278, 290, 297, 310, 314, 323, 336, 347, 352, 361, 362, 363, 374, 388, 390, 431, 442, 447, 455, 455, 460, 467, 493, 494, 500, 508, 525, 533, 540, 543, 554, 572, 576, 581, 588, 603, 603, 605, 614, 622, 630, 654, 661, 736, 741, 866, 867, 897, 903, 944, 944, 969, 977, 978, 985, 1015, 1021, 1034, 1043, 1049, 1062, 1072, 1079, 1088, 1092, 1112, 1124, 1194, 1208, 1213, 1222, 3677, 3677, 3678, 3680], "q = (1, 0, 1/2)": [78, 78, 85, 85, 90, 90, 100, 100, 110, 110, 126, 126, 145, 145, 156, 156, 159, 159, 185, 185, 199, 199, 208, 208, 227, 227, 242, 242, 244, 244, 284, 284, 302, 302, 310, 310, 319, 319, 337, 337, 346, 346, 356, 356, 359, 359, 408, 408, 419, 419, 444, 444, 450, 450, 476, 476, 493, 493, 519, 519, 536, 536, 549, 549, 564, 564, 589, 589, 598, 598, 619, 619, 636, 636, 653, 653, 737, 737, 871, 871, 890, 890, 964, 964, 966, 966, 990, 990, 1015, 1015, 1027, 1027, 1037, 1037, 1055, 1055, 1095, 1095, 1143, 1143, 1198, 1198, 1216, 1216, 3676, 3676, 3682, 3682]}, "dispersion_cm-1": {"(ζ, 0, 0)": {"ζ = 0": [0, 0, 0, 73, 93, 96, 103, 106, 111, 128, 130, 132, 134, 149, 159, 161, 173, "…", 1215, 3674, 3678, 3678, 3685], "ζ = 1/2*": [36, 37, 64, 80, 88, 91, 95, 107, 107, 118, 131, 132, 140, 153, 155, "…", 1213, 3674, 3678, 3678, 3684], "ζ = 1": [63, 66, 68, 72, 87, 93, 96, 98, 113, 114, 123, 129, 149, 151, 153, "…", 1211, 3674, 3678, 3678, 3684]}, "(0, ζ, 0)": {"ζ = 0": [0, 0, 0, 73, 91, 93, 96, 103, 111, 128, 130, 131, 135, 149, 159, 162, 173, "…", 1232, 3674, 3677, 3678, 3687], "ζ = 1/2*": [73, 90, 97, 105, 105, 111, 112, 120, 127, 130, 137, 142, 147, 149, 154, "…", 1222, 3677, 3677, 3678, 3680], "ζ = 1": [63, 66, 68, 72, 87, 93, 96, 98, 113, 114, 123, 129, 149, 151, 153, "…", 1211, 3674, 3678, 3678, 3684]}, "(0, 0, ζ)": {"ζ = 0": [0, 0, 0, 73, 92, 93, 96, 103, 111, 128, 130, 131, 132, 149, 159, 161, 173, "…", 1215, 3674, 3678, 3685, 3686], "ζ = 1/4*": [33, 33, 60, 78, 87, 97, 98, 105, 106, 122, 123, 130, 133, 148, 154, "…", 1215, 3675, 3677, 3684, 3686], "ζ = 1/2": [61, 61, 66, 66, 99, 99, 107, 107, 115, 115, 118, 118, 137, 137, 144, 144, 170, 170, 188, 188, 193, 193, 217, 217, 227, 227, 236, 236, 242, 242, "…", 1149, 1149, 1199, 1199, 1214, 1214, 3676, 3676, 3685, 3685]}}, "density_of_states": {"bin_width_cm-1": 200, "percent_of_modes": [20, 24, 21, 8, 9, 12, 3, 0, 0, 0, 0, 0, 0, 0, 0, 0, 0, 0, 4]}, "mean_frequency_cm-1": 639, "mean_frequency_by_element_cm-1": {"Li": 309, "Cu": 199, "H": 1690, "B": 846, "P": 638, "O": 529}, "debye_temperature_of_the_mean_frequency_K": 1226, "widest_gap_cm-1": 2442, "branch_groups": [{"branches": 74, "range_cm-1": [0, 642], "kinetic_energy_percent": {"O": 59, "Cu": 16}}, {"branches": 2, "range_cm-1": [651, 661], "kinetic_energy_percent": {"O": 80, "P": 12}}, {"branches": 2, "range_cm-1": [733, 742], "kinetic_energy_percent": {"O": 88}}, {"branches": 2, "range_cm-1": [864, 875], "kinetic_energy_percent": {"O": 55, "B": 34}}, {"branches": 2, "range_cm-1": [888, 903], "kinetic_energy_percent": {"O": 46, "B": 42, "H": 11}}, {"branches": 18, "range_cm-1": [941, 1159], "kinetic_energy_percent": {"O": 57, "P": 26, "B": 13}}, {"branches": 4, "range_cm-1": [1192, 1232], "kinetic_energy_percent": {"H": 64, "B": 16, "O": 15}}, {"branches": 4, "range_cm-1": [3674, 3688], "kinetic_energy_percent": {"H": 94}}], "zero_point_energy_meV_per_atom": 118.8, "vibrational_free_energy_meV_per_atom": {"50 K": 119, "100 K": 118, "200 K": 111, "298 K": 99, "600 K": 34, "1000 K": -102}, "vibrational_entropy_J_per_K_mol_atoms": {"50 K": 0.8, "100 K": 3.3, "200 K": 9.1, "298 K": 14.3, "600 K": 26.8, "1000 K": 37.9}, "isochoric_heat_capacity_J_per_K_mol_atoms": {"50 K": 2.0, "100 K": 5.6, "200 K": 11.2, "298 K": 15.0, "600 K": 20.5, "1000 K": 22.7}, "isochoric_specific_heat_at_298_K_J_per_g_K": 0.73, "mean_on_site_force_constant_N_per_m": {"Li": 46, "Cu": 206, "H": 282, "B": 515, "P": 995, "O": 391}, "rms_displacement_along_one_axis_at_298_K_Å": {"Li": 0.157, "Cu": 0.085, "H": 0.199, "B": 0.082, "P": 0.07, "O": 0.093}, "rms_displacement_along_one_axis_at_0_K_Å": {"Li": 0.099, "Cu": 0.043, "H": 0.149, "B": 0.053, "P": 0.04, "O": 0.057}, "rms_displacement_by_axis_at_298_K_Å": {"Li": {"a": 0.161, "b": 0.132, "c": 0.177}, "Cu": {"a": 0.1, "b": 0.081, "c": 0.074}, "H": {"a": 0.207, "b": 0.229, "c": 0.151}, "B": {"a": 0.076, "b": 0.083, "c": 0.085}, "P": {"a": 0.074, "b": 0.068, "c": 0.067}, "O": {"a": 0.099, "b": 0.09, "c": 0.09}}}, "ground_state": {"method": "r²SCAN", "program": "dft", "energy_above_hull_meV_per_atom": 8, "magnetic_order": "ferromagnetic"}, "notes_on_the_results": {"notes": ["The zone's boundary is listed only where a wave doubles the cell. The softest mode there has 42% of its kinetic energy on O, 36% on Cu and 16% on P.", "The forces are those of its calculated ferromagnetic order at 0 K.", "The remaining notes are on the crystal's structure and ground state.", "The crystal lies 8 meV per atom above another structure of this formula, a measured one (COD 7021321) in space group P2_12_12_1.", "Without a U, the gap in r²SCAN of a compound with moments on an open d shell can be several times too narrow."]}, "run_times": {"this_property": ["r²SCAN single point, 254 runs (spin-polarised): from 33 s (36 atoms, 80 k-points) to 3.8 min (72 atoms, 40 k-points) on 16 vCPUs, summing to 8.4 h.", "PBEsol+U single point, 2 runs (36 atoms, 30 k-points, spin-polarised): 30 to 52 s each on 4 vCPUs (Intel Xeon).", "PBEsol+U single point (36 atoms, 108 k-points, spin-polarised): 20 s on 16 vCPUs (Intel Xeon).", "PBEsol+U search for the lowest filling of the orbitals (36 atoms, 9 k-points, spin-polarised, light settings): 4.2 min on 4 vCPUs (Intel Xeon).", "PBEsol+U relaxation (36 atoms, 30 k-points, spin-polarised, 7 steps): 25 s on 16 vCPUs (Intel Xeon).", "PBEsol+U single point with band energies, 2 runs (36 atoms, 108 k-points, spin-polarised): 30 s (bands at 64 k-points) and 46 s (bands at 27 k-points) on 16 vCPUs (Intel Xeon).", "PBEsol+U DFPT permittivity and Born charges with their ground state (36 atoms, 48 k-points, further k-points of its own for the field's response, spin-polarised): 3.2 min on 16 vCPUs (Intel Xeon).", "phonopy, phonon spectrum and thermal properties from given force constants (36 atoms): 49 s on 4 vCPUs (Intel Xeon).", "phonopy, phonon density of states from given force constants (36 atoms): 17 s on 4 vCPUs (Intel Xeon).", "phonopy, phonon dispersion from given force constants (36 atoms): 2 s on 4 vCPUs (Intel Xeon).", "Together these used 136 vCPU-hours."]}}